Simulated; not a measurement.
{"formula": "NiPd(BO3)2", "space_group": "R-3", "property": "electronic permittivity and Born charges", "method": {"name": "HSE06 perturbation theory, with the ions held, on the structure from r²SCAN+U (U = 2.4 eV on Ni), in its magnetic order and averaged over that order's domains", "program": "dft", "known_error": "In our tests of HSE06 on 15 magnetic insulators, beside four in which it gave no value or didn't finish, the electronic permittivity was typically 6% from the measured one, and no crystal's mean error was much over 10%, except in two compounds of Eu, whose values were 20 and 51% too high."}, "notes": ["The indices and the reflectance, at normal incidence, hold well below the gap and above the vibrations, and the polarisability is by Clausius and Mossotti's relation. A single permittivity is a mean over directions, and the single index and the reflectance follow from the mean electronic permittivity. The principal indices are listed lowest first, and the birefringence is their spread.", "Tensors have x along a and y in the plane of a and b, and a Born tensor is that of the atom at its site's listed position, with a row for each direction of the field.", "The structure's stability wasn't tested in HSE06.", "The remaining notes are on the crystal's structure and ground state.", "In our tests on oxides of divalent Mn or Ni, the gap in r²SCAN with a U was mostly too narrow, by up to 1.8 eV.", "r²SCAN+U can choose the wrong magnetic order, or give one to a crystal that really has none."], "structure": {"cell": {"a": 4.63, "c": 14.526}, "sites": [["Ni", "3a", 0, 0, 0], ["Pd", "3b", 0, 0, 0.5], ["B", "6c", 0, 0, 0.2454], ["O", "18f", 0.003, 0.298, 0.2477]], "relaxed_in": "r²SCAN+U (U = 2.4 eV on Ni)", "starting_structure": "a guess, made by putting other elements into another crystal's structure, and relaxing or resizing it with learned potentials"}, "values": {"electronic_permittivity": 5.5, "refractive_index": 2.34, "principal_refractive_indices": [2.136, 2.442, 2.442], "birefringence": 0.306, "reflectance_below_the_gap": 0.162, "electronic_polarisability_Å3_per_formula_unit": 12.9, "electronic_permittivity_tensor": [[5.96, 0, 0], [0, 5.96, 0], [0, 0, 4.56]], "born_charges_e": [{"site": "Ni", "mean": 2.34, "tensor": [[2.03, -0.41, 0], [0.41, 2.03, 0], [0, 0, 2.96]]}, {"site": "Pd", "mean": 3.31, "tensor": [[3.6, 0.1, 0], [-0.1, 3.6, 0], [0, 0, 2.72]]}, {"site": "B", "mean": 2.45, "tensor": [[3.29, 1.26, 0], [-1.26, 3.29, 0], [0, 0, 0.78]]}, {"site": "O", "mean": -1.76, "tensor": [[-1.4, -0.1, 0.4], [0.64, -2.67, 0.63], [0.27, 0.41, -1.21]]}]}, "ground_state": {"method": "r²SCAN+U", "program": "dft", "energy_above_hull_meV_per_atom": 0, "magnetic_order": "antiferromagnetic"}, "run_times": {"this_property": ["HSE06 single point (20 atoms, 24 k-points, spin-polarised): 26 s on 16 vCPUs (Intel Xeon).", "HSE06 DFPT permittivity and Born charges with their ground state (20 atoms, 24 k-points, further k-points of its own for the field's response, spin-polarised): 17 min on 16 vCPUs (Intel Xeon).", "Together these used 4.6 vCPU-hours."]}}